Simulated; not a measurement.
{"formula": "Ag2MnTi2S6", "space_group": "P-31m", "property": "electronic permittivity and Born charges", "method": {"name": "HSE06 perturbation theory, with the ions held, on the structure from r²SCAN, in its magnetic order and averaged over that order's domains", "program": "dft", "known_error": "In our tests of HSE06 on 15 magnetic insulators, beside four in which it gave no value or didn't finish, the electronic permittivity was typically 6% from the measured one, and no crystal's mean error was much over 10%, except in two compounds of Eu, whose values were 20 and 51% too high."}, "notes": ["The indices and the reflectance, at normal incidence, hold well below the gap and above the vibrations, and the polarisability is by Clausius and Mossotti's relation. A single permittivity is a mean over directions, and the single index and the reflectance follow from the mean electronic permittivity. The principal indices are listed lowest first, and the birefringence is their spread.", "Tensors have x along a and y in the plane of a and b, and a Born tensor is that of the atom at its site's listed position, with a row for each direction of the field.", "The structure's stability wasn't tested in HSE06.", "The remaining notes are on the crystal's structure and ground state.", "r²SCAN can choose the wrong magnetic order, or give one to a crystal that really has none."], "caution": "Some of these results are doubtful; see the notes after them.", "structure": {"cell": {"a": 6.156, "c": 6.41}, "sites": [["Ag", "2c", "1/3", "2/3", 0], ["Mn", "1b", 0, 0, 0.5], ["Ti", "2d", "1/3", "2/3", 0.5], ["S", "6k", 0.3399, 0, 0.2846]], "relaxed_in": "r²SCAN", "starting_structure": "a calculated one from the Alexandria database"}, "values": {"electronic_permittivity": 11.1, "refractive_index": 3.33, "principal_refractive_indices": [3.002, 3.481, 3.481], "birefringence": 0.479, "reflectance_below_the_gap": 0.289, "electronic_polarisability_Å3_per_formula_unit": 38.7, "electronic_permittivity_tensor": [[12.1, 0, 0], [0, 12.1, 0], [0, 0, 9.01]], "born_charges_e": [{"site": "Ag", "mean": 1.46, "tensor": [[1.37, 0, 0], [0, 1.37, 0], [0, 0, 1.63]]}, {"site": "Mn", "mean": 2.24, "tensor": [[2.95, 0, 0], [0, 2.95, 0], [0, 0, 0.83]]}, {"site": "Ti", "mean": 6.13, "tensor": [[7.46, 0, 0], [0, 7.46, 0], [0, 0, 3.49]]}, {"site": "S", "mean": -2.9, "tensor": [[-2.19, 0, -0.15], [0, -4.67, 0], [-0.31, 0, -1.84]]}]}, "ground_state": {"method": "r²SCAN", "program": "dft", "energy_above_hull_meV_per_atom": 30, "magnetic_order": "antiferromagnetic"}, "notes_on_the_results": {"notes": ["Those differ slightly, which adds to the error of any difference between the runs, and can by itself fail a check.", "The field's first k-mesh was too coarse, so HSE06's response is from a finer one.", "Where the gap without exact exchange is narrow or closed, as it is here, HSE06's electronic permittivity can be far off.", "The remaining notes are on the crystal's structure and ground state.", "The crystal's relaxation moved far from the starting structure.", "The crystal's relaxation began in space group C2/m with 11 atoms in the primitive cell, and ended within 0.03 Å of the higher symmetry of space group P-31m.", "Calculated moments can open a gap as narrow as this crystal's in one that is really a metal, as r²SCAN's do in TaSe₂, though a real gap may also be wider."]}, "run_times": {"this_property": ["HSE06 single point (22 atoms, 24 k-points, spin-polarised): 61 s on 16 vCPUs (AMD EPYC).", "HSE06 DFPT permittivity and Born charges with their ground state (22 atoms, 24 k-points, spin-polarised): 94 min on 32 vCPUs (Intel Xeon).", "PBEsol+U single point, 4 runs (22 atoms, spin-polarised): from 13 s (18 k-points, light settings) to 26 s (24 k-points) on 4 vCPUs (Intel Xeon), summing to 80 s.", "PBEsol+U single point (22 atoms, 96 k-points, spin-polarised): 31 s on 16 vCPUs (Intel Xeon).", "PBEsol+U search for the lowest filling of the orbitals, 2 runs (22 atoms, 9 k-points, spin-polarised, light settings): 15 to 20 s each on 4 vCPUs (Intel Xeon).", "PBEsol+U single point with band energies, 3 runs (22 atoms, 96 k-points, spin-polarised): from 25 s (bands at 15 k-points) to 47 s (bands at 45 k-points) on 16 vCPUs, summing to 1.8 min.", "HSE06 DFPT permittivity and Born charges with their ground state (22 atoms, 90 k-points, further k-points of its own for the field's response, spin-polarised): 2.3 h on 32 vCPUs (Intel Xeon).", "Together these used 126 vCPU-hours."]}}